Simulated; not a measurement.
{"formula": "SrLa2Pt", "space_group": "R3m", "property": "electric field gradients and quadrupole couplings", "method": {"name": "r²SCAN", "program": "dft", "known_error": "These runs use the DFT code's usual PAW data, as the ground state did."}, "notes": ["The gradients are for atoms at rest. Vzz is the tensor's principal value of largest size. A coupling is the size of eQVzz/h, for the isotope's tabulated quadrupole moment Q (Stone, IAEA, INDC(NDS)-0833, 2021). A site's number counts its element's sites in the structure's order.", "Spin–orbit coupling is left out, which can move the gradients at and beside Pt. In our tests it moved some heavy elements' by next to nothing, and Bi's in Bi₂Se₃ by over half.", "We haven't compared a gradient at Pt with measurement, so the known error doesn't cover it.", "The remaining notes are on the crystal's structure and ground state.", "r²SCAN can give a metal moments that are too large, or that the real one lacks, and can choose the wrong order."], "caution": "Some of these results are doubtful; see the notes after them.", "values": {"sites": {"Sr": {"Vzz_1e21_V_per_m2": 0.94, "asymmetry": 0.0, "isotope": "87Sr", "quadrupole_coupling_size_MHz": 6.97, "highest_NQR_line_MHz": 1.16}, "La1": {"Vzz_1e21_V_per_m2": 4.25, "asymmetry": 0.0, "isotope": "139La", "quadrupole_coupling_size_MHz": 21.2, "highest_NQR_line_MHz": 4.54}, "La2": {"Vzz_1e21_V_per_m2": 4.17, "asymmetry": 0.0, "isotope": "139La", "quadrupole_coupling_size_MHz": 20.8, "highest_NQR_line_MHz": 4.45}, "Pt": {"Vzz_1e21_V_per_m2": -4.62, "asymmetry": 0.0, "Vzz_axis": "along c"}}}, "structure": {"cell": {"a": 4.308, "c": 30.326}, "sites": [["Sr", "3a", 0, 0, 0], ["La", "3a", 0, 0, 0.2197], ["La", "3a", 0, 0, 0.4502], ["Pt", "3a", 0, 0, 0.8354]], "relaxed_in": "r²SCAN", "starting_structure": "a calculated one from the Alexandria database"}, "ground_state": {"method": "r²SCAN", "program": "dft", "energy_above_hull_meV_per_atom": null, "magnetic_order": "ferromagnetic", "kind_of_order_is_decided_in_this_method": false}, "notes_on_the_results": {"notes": ["By Löwdin's projections in the DFT code, Pt's d orbitals hold 8.93 electrons, and dxy + dx²−y² − (dxz + dyz)/2 − dz² is −0.02, with z along the axis of Vzz. These counts move charge from anions to cations, so they compare only between sites with like neighbours, and to about 0.03 electron. A positive imbalance makes Vzz more positive, but uneven p orbitals, which aren't counted, often outweigh it.", "The gradient at Pt is what is left of large parts that cancel.", "At Sr, La1 and La2, a coarser mesh of k-points may change the gradient by up to a quarter, or by 0.04 × 10²¹ V/m² where it is small.", "The remaining notes are on the crystal's structure and ground state.", "We don't give the energy above the hull, which is in doubt."]}, "run_times": {"this_property": ["r²SCAN single point with electric field gradients (4 atoms, 8,000 k-points, spin-polarised): 11 min on 16 vCPUs (Intel Xeon).", "r²SCAN single point with electric field gradients on a coarser k-mesh as a check (4 atoms, 2,700 k-points, spin-polarised): 9.2 min on 4 vCPUs (Intel Xeon).", "r²SCAN single point (4 atoms, 1,728 k-points, spin-polarised): 4.7 min on 16 vCPUs (AMD EPYC).", "Together these used 4.8 vCPU-hours."]}}